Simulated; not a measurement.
{"formula": "BiAuIn4Se8", "space_group": "R3m", "property": "refractive index and optical absorption", "method": {"name": "r²SCAN+rVV10 by independent particles, moved to HSE06's gap, without excitons, local fields, phonons or spin–orbit coupling", "program": "dft", "known_error": "In our tests on 54 crystals with direct gaps over 1.2 eV, it missed the refractive index measured below the gap by 3% on average, while Abbe numbers were about a quarter too high, and absorption near the edge was often only half the measured."}, "notes": ["If p, d or f levels of Bi and Au form a band edge, spin–orbit coupling mixes them, which can brighten a weak or forbidden transition, though not one that parity forbids.", "Coordinates of k are in the reciprocal axes of the conventional cell.", "The remaining notes are on the crystal's structure and ground state.", "The ground state's two gaps alone don't show whether spin–orbit coupling has inverted the bands.", "Without spin–orbit coupling, the gap in r²SCAN+rVV10 of a compound of Pb, Bi or Po can be far wider than the real one, as it is in PbTe and Bi₂Te₃."], "caution": "Some of these results are doubtful; see the notes after them.", "values": {"refractive_index_at_long_wavelengths": 3.52, "electronic_permittivity": 12.4, "refractive_index_at_589_nm": 3.61, "refractive_index_at_589_nm_by_polarisation": {"across c": 3.59, "along c": 3.65}, "birefringence_at_long_wavelengths": 0.161, "birefringence_at_589_nm": 0.06, "abbe_number": null, "onset_of_direct_absorption_at_1_per_μm_eV": 0.57, "onset_above_band_gap_eV": 0.26, "onset_of_direct_absorption_at_10_per_μm_eV": 1.8, "direct_absorption_at_589_nm_per_μm": 14, "efficiency_of_an_ideal_solar_cell_0.5_μm_thick_by_direct_absorption_percent": 5.0}, "structure": {"cell": {"a": 8.104, "c": 19.888}, "sites": [["Bi", "3a", 0, 0, 0], ["Au", "3a", 0, 0, 0.3638], ["In", "3a", 0, 0, 0.6175], ["In", "9b", 0.1736, 0.8264, 0.8255], ["Se", "3a", 0, 0, 0.2366], ["Se", "3a", 0, 0, 0.7522], ["Se", "9b", 0.1636, 0.8364, 0.0836], ["Se", "9b", 0.1732, 0.8268, 0.5693]], "relaxed_in": "r²SCAN+rVV10", "starting_structure": "a calculated one from the Alexandria database"}, "ground_state": {"method": "r²SCAN+rVV10", "program": "dft", "energy_above_hull_meV_per_atom": 46, "magnetic_order": "none"}, "notes_on_the_results": {"notes": ["Every transition is moved up by 0.21 eV, which makes the least direct gap 0.57 eV, as in HSE06. The band gap in HSE06 is 0.31 eV, and without phonons nothing is absorbed between the two.", "The transition across r²SCAN+rVV10's least direct gap, at a point near k = (0, 0.04, 0.27), is weak: its Kane energy 2|p|²/m is 0.33 eV, as a mean over polarisations (0.21 across c and 0.56 along c). The first transition at that point whose mean Kane energy is 1 eV or more lies 0.25 eV higher.", "Up to 8 eV, the mean ε₂, smoothed by 0.1 eV, has peaks of 5.1 at 0.7 eV and 13 at 4.2 eV.", "Light of 589 nm lies above the direct gap, so the index there is the real part of a complex one, which we haven't tested and which can change fast with the wavelength. The mean index doesn't rise from 656 nm to 486, where it is 3.56 and 3.56, so it has no Abbe number.", "Sunlight (AM1.5G) offers 68.8 mA/cm² above the band gap of 0.31 eV, of which a film 500 nm thick on a mirror, with no reflection at its front, absorbs 62.7 by direct transitions. With only the radiative loss of a perfect absorber with that gap, a film's efficiency would be 5.0%.", "Spin–orbit coupling, which is left out, narrows the least direct gap by 0.07 eV, and may move the onsets by as much.", "Spin–orbit coupling may invert these bands, which would make this spectrum's edge false.", "The onsets share the error of HSE06's gap. In our tests on 27 semiconductors to which it gave under 1 eV, HSE06 missed the measured gap by 0.2 eV on average."]}, "run_times": {"this_property": ["HSE06 single point with band energies, 4 runs (14 atoms, 50 k-points): from 75 s (bands at 6 k-points) to 3.2 min (bands at 19 k-points) on 16 vCPUs (AMD EPYC), summing to 7.5 min.", "r²SCAN+rVV10 single point with independent-particle optics (14 atoms, 108 k-points, 175 bands, k·p interpolation between the k-points): 84 s on 4 vCPUs (AMD EPYC).", "r²SCAN+rVV10 single point with independent-particle optics (14 atoms, 108 k-points, 1 k-point for the optics, 19 empty bands): 55 s on 4 vCPUs (AMD EPYC).", "Together these used 2.1 vCPU-hours."]}}